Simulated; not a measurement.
{"material": "amorphous Si₆₄Mg₃₆ oxynitride with 29% N", "nominal_atomic_percent": {"Mg": 14.8, "N": 17.08, "O": 41.81, "Si": 26.31}, "how_its_cells_were_made": "The learned potential PET-MAD-S 1.6 cooled 6 melts of about 98 atoms (starting temperature 3800 to 4200 K) at 83 to 93 K/ps, with its pressure corrected to DFT's, to 45% of their starting temperature, and then to 300 K in a few ps. VASP, in r²SCAN+rVV10 without spin, then relaxed each glass's atoms and volume at 0 K. Springs kept the hot anions from pairing. So fast a quench leaves more disorder than a real glass has, and the composition may really crystallise or unmix.", "cell": "Number 1 of 6. One cell's values scatter about the glass's.", "atoms_in_the_cell": {"Mg": 14, "N": 16, "O": 40, "Si": 25}, "structure": {"method": "A learned potential's quench, last relaxed in r²SCAN+rVV10 by our DFT code.", "cubic_cell_side_angstrom": 10.296, "positions_angstrom": {"Mg": [[3.74, 8.46, 1.72], [7.84, 4.56, 3.51], [9.44, 7.95, 8.77], [1.63, 5.43, 8.79], [9.25, 8.71, 1.39], [7.15, 6.85, 0.61], [2.53, 8.35, 8.86], [4.3, 5.54, 6.59], [5.4, 0.44, 3.62], [8.63, 9.3, 4.22], [2.47, 2.25, 7.17], [8.74, 5.42, 6.93], [7.49, 0.44, 10.13], [0.05, 2.53, 5.43]], "N": [[2.54, 8.26, 3.33], [5.18, 8.53, 3.41], [2.16, 3.48, 9.05], [0.65, 6.87, 5.01], [6.96, 1.78, 7.19], [4.5, 1.3, 1.95], [6.51, 9.38, 6.73], [0.85, 8.52, 7.42], [4.05, 3.85, 3.57], [4.4, 3.36, 7.31], [7.29, 2.46, 9.9], [9.75, 1.66, 3.65], [5.17, 7.38, 0.3], [2.95, 9.89, 0.1], [0.71, 1.12, 6.98], [6.26, 5.82, 3.31]], "O": [[7.54, 7.96, 2.18], [0.66, 1.1, 9.69], [7.29, 8.54, 9.53], [7.36, 0.43, 3.72], [10.0, 8.46, 3.11], [9.36, 4.58, 5.03], [4.31, 2.04, 9.67], [8.57, 0.39, 1.44], [0.54, 2.69, 1.36], [3.93, 6.32, 4.59], [5.57, 3.77, 1.4], [4.47, 4.88, 9.59], [9.17, 6.88, 0.29], [9.34, 2.78, 8.16], [2.09, 2.08, 3.46], [0.97, 9.63, 4.96], [1.92, 3.35, 5.66], [2.95, 3.51, 1.22], [8.99, 10.0, 6.07], [0.55, 4.88, 0.33], [8.33, 7.34, 7.18], [5.8, 6.72, 6.59], [0.15, 5.96, 7.66], [7.68, 2.79, 2.4], [1.08, 0.25, 1.89], [5.19, 1.74, 5.06], [3.87, 8.79, 5.8], [7.48, 7.78, 4.77], [0.36, 8.91, 10.24], [8.73, 0.27, 8.43], [7.98, 4.82, 0.89], [3.85, 5.95, 1.9], [9.56, 5.59, 2.71], [1.43, 4.65, 3.57], [4.32, 0.71, 7.21], [2.62, 6.71, 9.97], [2.57, 6.41, 7.18], [4.55, 8.65, 8.33], [5.56, 10.14, 10.23], [7.41, 4.45, 7.85]], "Si": [[4.03, 6.15, 0.26], [3.85, 8.0, 4.34], [5.66, 8.61, 9.59], [4.27, 2.97, 2.06], [7.0, 7.71, 6.38], [7.08, 3.38, 0.94], [0.41, 9.84, 6.44], [1.28, 10.17, 0.33], [1.04, 8.31, 3.99], [9.51, 5.5, 1.04], [4.6, 5.46, 3.3], [0.17, 5.47, 4.15], [8.34, 1.29, 2.78], [2.46, 3.52, 4.15], [1.56, 3.5, 0.39], [4.8, 9.48, 6.92], [3.91, 3.46, 8.97], [6.55, 7.51, 3.37], [10.08, 1.35, 8.38], [5.27, 2.03, 6.61], [1.08, 6.95, 6.71], [0.77, 1.65, 2.62], [4.21, 0.75, 0.37], [7.65, 2.96, 8.33], [7.72, 0.25, 7.03]]}}, "density": {"method": "The volume that VASP's r²SCAN+rVV10 gave after the learned potential's quench.", "known_error": "It was 4% from the measured density (root mean square) in 45 oxide glasses and dense films.", "g_per_cm3": 2.9}, "thermal_conductivity": {"method": "Calculated by the harmonic theory of Allen and Feldman, in r²SCAN+rVV10 without spin, by our plane-wave PAW DFT code. That relaxed the cell's atoms again at its volume, to 0.003 eV/Å, and found its force constants by perturbation theory, at 500 eV and Γ. They were interpolated to 4×4×4 wavevectors, with the long-ranged forces of the Born charges. A mode's diffusivity sums its couplings to the others by the heat flux, and we gave that sum's delta function a Gaussian's standard deviation of 1.6 meV, which is four spacings of the lower half of the modes. The modes have Bose–Einstein statistics, and the structure is frozen at every temperature. Anharmonicity, the long free paths of sound waves, any electrons' heat and a film's interfaces are left out.", "known_error": "It usually reads low, and it failed its check on films. For about 55 bulk oxide glasses at room temperature, it gave a median 0.8 of the measured value, and 0.65 to 1.1 for eight in ten. About a quarter of those were measured as diffusivities, which we multiplied by our own heat capacities. For 19 oxide and nitride films the median was 0.8 too, but that range was 0.5 to 1.6, and it predicted the changes between one laboratory's films no better than assuming none. In–Zn and In–Ga–Zn oxides read 0.45 to 0.75, and no oxide of Hf or Zr could be checked. Other temperatures are nearly unchecked, and the cold values can be much lower still, as Si₃N₄'s was at 100 K.", "at_300_k_w_per_m_k": 1.11, "along_x_y_and_z_at_300_k_w_per_m_k": [1.18, 1.07, 1.08], "by_temperature_w_per_m_k": {"100 K": 0.484, "150 K": 0.728, "200 K": 0.901, "250 K": 1.02, "300 K": 1.11, "400 K": 1.23, "500 K": 1.3, "600 K": 1.34}}, "dielectric_response": {"method": "Perturbation theory in r²SCAN+rVV10 by our DFT code, on a shifted 2×2×2 mesh, with the ions' part from the harmonic modes at Γ. One soft mode can dominate that part in a cell.", "known_error": "These weren't themselves checked against measurements. In 356 oxide cells both constants were a median 2% above those of a method in VASP, whose static constant erred by about 25% against measured oxides. That one was 1.6 to 1.8 times too high for five of nine films with much La or Zr, and only 0.4 to 0.6 of the four highest measured constants, those of Nb₂O₅, SrTa₂O₆, LaLuO₃ and a bismuth borate.", "electronic_dielectric_constant": 3.0, "static_dielectric_constant": 8.12, "mean_born_charges_e": {"Mg": 2.11, "N": -2.13, "O": -1.85, "Si": 3.14}}, "run_times": ["r²SCAN+rVV10 relaxation, perturbation theory with a field and Allen–Feldman sums in our DFT code (95 atoms): 592 s on 16 vCPUs (Intel Xeon)."]}